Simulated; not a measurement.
{"series": "Loss of O from Mo(O)Z3 as an atom, in the gas", "what_changes": "the ligand Z, which stays", "about": "These values are gathered from the members' own records, and the series may have further members that aren't given here. A pair of members is compared in the methods that have both. The methods disagree on it if two put it in opposite orders, each by more than any stated margin, and it's otherwise too close to tell if one is within that margin. Signs are counted likewise. A percentage is null where the mean size is within the margin. Agreement between methods doesn't show that they're right.", "quantities": [{"quantity": "the reaction's enthalpy at 298 K, in kJ/mol", "methods_and_checks": ["Single points, in Gaussian bases, on PBE0-D3(BJ) structures, with shared vibrational and spin–orbit terms. CCSD(T) is in a triple-zeta basis, with MP2's correction to quadruple zeta. A member may never have been made. The check that follows covers only the members that are marked as within it. On 30 measured transition metals' bond enthalpies (nearly all to F, Cl or methyl, and none of them to Zr or Hf), ωB97M-V is off by a mean of 18 kJ/mol (4.8%), and passes the marks that were set beforehand."], "members": [{"member": "MoOF3 (Z = F)", "ωB97M-V": 566.0, "PBE0-D3(BJ)": 563.7, "r²SCAN-D4": 609.2, "ωB97M(2)": 601.9, "CCSD(T)": 579.2}, {"member": "MoOCl3 (Z = Cl)", "ωB97M-V": 565.7, "PBE0-D3(BJ)": 567.3, "r²SCAN-D4": 613.5, "ωB97M(2)": 612.1, "CCSD(T)": 586.4}, {"member": "MoOBr3 (Z = Br)", "ωB97M-V": 569.3, "PBE0-D3(BJ)": 571.7, "r²SCAN-D4": 617.3, "ωB97M(2)": 619.0, "CCSD(T)": 592.0}], "agreement": {"margin": 4.0, "all methods": {"on_each_member's_sign": {"agree": 3, "disagree": 0}, "on_each_pair's_order": {"agree": 0, "disagree": 0, "too_close_to_tell": 3}}, "PBE0-D3(BJ) against ωB97M-V": {"on_each_member's_sign": {"agree": 3, "disagree": 0}, "on_each_pair's_order": {"agree": 0, "disagree": 0, "too_close_to_tell": 3}, "mean_difference": 0.567, "mean_absolute_difference_as_percent_of_the_mean_size": 0.4, "mean_absolute_difference_in_changes_between_members_as_percent_of_their_mean_size": null}, "r²SCAN-D4 against ωB97M-V": {"on_each_member's_sign": {"agree": 3, "disagree": 0}, "on_each_pair's_order": {"agree": 0, "disagree": 0, "too_close_to_tell": 3}, "mean_difference": 46.3, "mean_absolute_difference_as_percent_of_the_mean_size": 8.2, "mean_absolute_difference_in_changes_between_members_as_percent_of_their_mean_size": null}, "ωB97M(2) against ωB97M-V": {"on_each_member's_sign": {"agree": 3, "disagree": 0}, "on_each_pair's_order": {"agree": 0, "disagree": 0, "too_close_to_tell": 3}, "mean_difference": 44.0, "mean_absolute_difference_as_percent_of_the_mean_size": 7.8, "mean_absolute_difference_in_changes_between_members_as_percent_of_their_mean_size": null}, "CCSD(T) against ωB97M-V": {"on_each_member's_sign": {"agree": 3, "disagree": 0}, "on_each_pair's_order": {"agree": 0, "disagree": 0, "too_close_to_tell": 3}, "mean_difference": 18.9, "mean_absolute_difference_as_percent_of_the_mean_size": 3.3, "mean_absolute_difference_in_changes_between_members_as_percent_of_their_mean_size": null}}}, {"quantity": "the length of the bond that breaks, in Å", "methods_and_checks": ["Relaxed in PBE0-D3(BJ), in the DFT code. On 33 measured gas-phase bond lengths, PBE0-D3(BJ) is off by a mean of 0.009 Å (0.5%), and passes the marks that were set beforehand."], "members": [{"member": "MoOF3 (Z = F)", "PBE0-D3(BJ)": 1.646}, {"member": "MoOCl3 (Z = Cl)", "PBE0-D3(BJ)": 1.642}, {"member": "MoOBr3 (Z = Br)", "PBE0-D3(BJ)": 1.641}]}]}